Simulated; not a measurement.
{"formula": "CuSn(SO4)2", "space_group": "P-1", "property": "relaxed structure and formation energy", "method": {"name": "r²SCAN", "program": "dft", "known_error": "On oxides and halides in our tests, it missed measured formation enthalpies by 0.07 eV per atom and volumes by 1% on average. Its competing phases and elements may have used any of our builds. Put on one zero, their energies agreed within 0.13 meV per atom in nine of ten, but about one magnetic run in fifty ended in another state."}, "notes": ["A learned potential took the relaxation's first steps, and DFT finished it. No distortion of lower symmetry was looked for, except any that an order of spins or orbitals brings, so the crystal may be unstable against one.", "The values with spin–orbit coupling rest on a further run, with no atom moved and the spins started along c. All the others leave it out.", "The hull is built from a list of measured and predicted phases of these elements, in the same method. Most of those were relaxed by a learned potential and then loosely by DFT, which in a few left the potential's cell as it was.", "In our tests the cohesive energies of 22 transition metals missed by 0.4 eV per atom on average, and a compound carries its elements' errors in proportion.", "A label such as O1 counts that element's sites, in the structure's order.", "Our list of phases has no other structure of this formula, so none was compared.", "r²SCAN binds monovalent Cu in oxides too weakly against divalent Cu and the metal, by about 0.1 eV for each Cu atom in our test against measurement. So it makes Cu₂O unstable against CuO and Cu, though the real one is stable.", "Its gap is called direct or indirect in the zone of the magnetic cell, which is twice as large as the crystal's primitive cell and folds its bands.", "r²SCAN can choose the wrong magnetic order, or give one to a crystal that really has none."], "caution": "Some of these results are doubtful; see the notes after them.", "structure": {"cell": {"a": 4.687, "b": 4.789, "c": 7.61, "alpha": 76.24, "beta": 72.5, "gamma": 61.76}, "sites": [["Cu", "1a", 0, 0, 0], ["Sn", "1h", 0.5, 0.5, 0.5], ["S", "2i", 0.2755, 0.2395, 0.2388], ["O", "2i", 0.0032, 0.2531, 0.17], ["O", "2i", 0.1943, 0.1701, 0.4449], ["O", "2i", 0.2932, 0.547, 0.1933], ["O", "2i", 0.4022, 0.0256, 0.8325]], "relaxed_in": "r²SCAN", "before_relaxation": {"source": "a calculated one from the Alexandria database", "space_group": "R-3", "cell": {"a": 4.828, "c": 21.753}, "sites": [["Cu", "3a", 0, 0, 0], ["Sn", "3b", 0, 0, 0.5], ["S", "6c", 0, 0, 0.254], ["O", "6c", 0, 0, 0.1847], ["O", "18f", 0.0073, 0.2979, 0.7254]]}}, "values": {"formation_energy_eV_per_atom": -1.286, "energy_above_hull_meV_per_atom": 81, "cohesive_energy_eV_per_atom": 4.27, "band_gap_eV": 1.29, "gap_is_direct": false, "least_direct_gap_eV": 1.37, "density_g_per_cm3": 4.36, "volume_Å3_per_atom": 11.88, "magnetic_order": "antiferromagnetic", "kind_of_order_is_decided_in_this_method": true, "net_moment_μB_per_formula_unit": 0.0, "formation_energy_with_spin_orbit_eV_per_atom": -1.283, "band_gap_with_spin_orbit_eV": 1.28, "dimensions_of_bonding": 3, "is_polar": false, "nearest_neighbours_Å": {"S–O": 1.47, "Cu–O": 1.97, "Sn–O": 2.71}, "neighbours": {"Cu": "6 O (2 at 1.97, 2 at 1.98 and 2 at 2.37 Å) [CuO₆ octahedron, uneven bonds, angles 85 to 95°]", "Sn": "12 O at 2.71 to 3.05 Å [distorted SnO₁₂ cuboctahedron]", "S": "4 O (1 at 1.47 and 3 at 1.49 Å)", "O1 and O4": "1 S at 1.49 Å, 1 Cu at 1.97 to 1.98 Å (S–O–Cu 128 to 132°) and 1 Sn at 2.91 to 3.05 Å", "O2": "1 S at 1.49 Å and 3 Sn (1 at 2.75 and 2 at 2.81 Å)", "O3": "1 S at 1.47 Å, 1 Cu at 2.37 Å (S–O–Cu 128°) and 1 Sn at 2.71 Å"}, "shortest_distances_of_other_pairs_Å": {"Sn–S": 3.21}, "lowest_mixture_of_other_formulas": [{"formula": "Sn(SO4)2", "space_group": "Pbca", "share_of_atoms": 0.458, "formation_energy_eV_per_atom": -1.45, "structure_is_from": "the Materials Project"}, {"formula": "CuSO4", "space_group": "Pnma", "share_of_atoms": 0.375, "formation_energy_eV_per_atom": -1.219, "structure_is_from": "the Materials Project"}, {"formula": "SnO2", "space_group": "P4_2/mnm", "share_of_atoms": 0.125, "formation_energy_eV_per_atom": -1.869, "structure_is_from": "the Materials Project"}, {"formula": "CuS", "space_group": "R-3m", "share_of_atoms": 0.042, "formation_energy_eV_per_atom": -0.293, "structure_is_from": "our own calculations"}], "energy_above_that_mixture_meV_per_atom": 81}, "notes_on_the_results": {"notes": ["The crystal's relaxation began in space group R-3 with 12 atoms in the primitive cell, and didn't keep that symmetry.", "Through its 6 O, Cu shares corners with 6 Sn and 6 S. Through its 12 O, Sn shares edges with 6 Sn and 6 S, and corners with 6 Cu. Through its 4 O, S shares edges with 3 Sn, and corners with 3 Cu.", "The formation energy is relative to fcc Cu, grey Sn, orthorhombic S₈ and O₂ molecules.", "The CuS in the mixture lies 8 meV per atom below a measured form, which is in space group P6_3/mmc (COD 9009723).", "Without a U, the gap in r²SCAN of a compound with moments on an open d shell can be several times too narrow."]}, "run_times": {"relaxation_and_ground_state": ["The learned potential PET-MAD, first guess at the structure, which DFT may not use (12 atoms): 13 s on 4 vCPUs (Intel Xeon).", "r²SCAN single point, 3 runs (12 atoms): from 8 s (196 k-points, light settings) to 11 s (196 k-points, spin-polarised, light settings) on 4 vCPUs (AMD EPYC), summing to 28 s.", "r²SCAN single point, 8 runs (spin-polarised): from 7 s (24 atoms, 98 k-points, light settings) to 19 s (24 atoms, 128 k-points, light settings) on 16 vCPUs (AMD EPYC), summing to 97 s.", "r²SCAN relaxation, 6 runs (spin-polarised): from 11 s (12 atoms, 648 k-points, 2 steps) to 44 s (24 atoms, 72 k-points, 14 steps) on 16 vCPUs (AMD EPYC), summing to 2.5 min.", "r²SCAN single point with band energies, 4 runs (24 atoms, spin-polarised): from 8 s (24 k-points, bands at 14 k-points) to 38 s (144 k-points, bands at 147 k-points) on 16 vCPUs (AMD EPYC), summing to 1.8 min.", "r²SCAN+SOC single point with band energies (24 atoms, 24 k-points, bands at 14 k-points): 32 s on 16 vCPUs (AMD EPYC).", "Together these used 1.8 vCPU-hours."]}}